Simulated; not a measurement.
{"material": "amorphous Si₀.₈Zn₀.₂O₁.₈ on monolayer WSe₂", "family": "amorphous insulators on monolayer channels", "design": {"channel": "WSe2", "host": "Si", "guest": "Zn", "share": 0.2, "nitrogen": 0}, "what": "one periodic stack of amorphous Si₀.₈Zn₀.₂O₁.₈ and monolayer WSe₂, with two interfaces", "formula": "W12Zn10H8O94Se24Si40", "method": "A stack is periodic, with one perfect trigonal prismatic sheet of 12 formula units between the two faces of a film of the insulator. The film was melted and quenched alone by the learned potential PET-MAD, with every mass set to 25 u, and four hydrogens on each face, which extra anions balance (two H₂O in an oxide). Restraints kept it within 21 Å, the anions apart, and each hydrogen on an anion near its face. That potential, with D3's dispersion, laid the sheet on the film and set the stack's height. Then r²SCAN+rVV10 relaxed its atoms for up to about eight steps at Γ, and r²SCAN at one other k-point lined up the sheet and the film's middle by the potentials at their atoms. The insulator's edges are medians over 6 cells of the glass alone, which PET-MAD quenched and r²SCAN relaxed. They are from PBE0 with 1/ε∞ of exact exchange, in one snapshot of PET-MAD's zero-point and 300 K vibrations. The sheet is cut from the 2H crystal, as r²SCAN+rVV10 relaxes that. Its edges are the free sheet's in HSE06, each moved as spin–orbit coupling moves r²SCAN's. The code is our DFT code, but for the crystal, the spin–orbit shifts and the glass's ε∞, which are VASP's.", "check_against_measurements": {"summary": "This method failed its check, against 20 barriers for holes by photoemission on MoS₂ and WS₂ of one or more layers. A change of insulator was 1.31 eV off (root mean square), where 0.5 was allowed and predicting no change gives 1.28. The values were 1.0 eV off, and the worst, one each of TiO₂ and ZnO, 2.5 eV. Three changes of channel on silica were 0.95 eV off, against 0.57. Six conduction edges by internal photoemission were from 0.4 eV too low to 1.4 eV too high. These figures are from before hydrogen was tethered to the anions in the melt. The channel's gap, which the barrier for electrons subtracts, is unchecked, as are the density, the permittivity and the bonds.", "properties": {}}, "caveats": ["The barriers rest on the dipoles of the film's faces, which the potential and the assumed amount of hydrogen set, and the standard errors leave that out. The potential feels no long-range field, and nothing keeps a film unpolarised. So a stack's barriers are for the film's middle, between faces whose own can differ by 2 eV. An insulator that is grown on a sheet may meet it quite differently, and its screening of the sheet's gap isn't included.", "A stack has a gap if r²SCAN gives it over 0.3 eV at its one k-point. The others are averaged in, and the mean is unsound if they are the majority.", "By our own rule, a cell is partly crystallised if its cations' strongest Bragg peak is over half a perfect crystal's. Glassy ones have 0.15 to 0.4 of it, and some lie between.", "The hybrid's gaps of these glasses can miss those of real films by about 2 eV either way. Silica's is 9.9 eV against a measured 8.9 (Afanas'ev and Stesmans, 2000).", "The quick quench leaves defects in some films, such as molecules of water, or silicon with under four anions."], "against_photoemission": "This very pair wasn't compared. In the check's SiO₂ on multilayer WSe₂, the insulator's conduction edge over the channel's valence edge is 0.41 eV below one group's measured value. This design may miss by another amount.", "this_stack": {"electron_barrier_ev": 1.584, "hole_barrier_ev": 4.935, "r2scan_gap_at_one_k_point_ev": 2.204}, "mean_of_all_stacks": {"electron_barrier_ev": 1.628, "hole_barrier_ev": 4.891, "percent_with_a_gap": 100.0}, "partly_crystallised": false, "strongest_bragg_peak_of_the_cations": 0.186, "closest_pair_across_without_hydrogen": {"atoms": "Se–Zn", "angstrom": 2.64}, "hydrogens_on_no_anion": 0, "oxygens_with_two_or_more_hydrogens": 0, "silicons_with_under_four_anions": 1, "quench_ps": 14.4, "structure_from_learned_potential": {"lattice_angstrom": [[11.424, 0.0, 0.0], [-5.712, 9.894, 0.0], [0.0, 0.0, 28.05]], "sites_fractional": [["W", 0.145, 0.6667, 0.0597], ["Se", 0.8122, 0.3342, 0.0009], ["Se", 0.8116, 0.3327, 0.119], ["W", 0.3125, 0.0012, 0.0597], ["Se", 0.9769, 0.6656, 0.0014], ["Se", 0.9788, 0.6674, 0.1187], ["W", 0.1445, 0.1663, 0.0602], ["Se", 0.8126, 0.8339, 0.0007], ["Se", 0.8128, 0.8333, 0.1194], ["W", 0.312, 0.5011, 0.06], ["Se", 0.9788, 0.1663, 0.0008], ["Se", 0.9783, 0.167, 0.1193], ["W", 0.48, 0.8335, 0.06], ["Se", 0.1457, 0.5001, 0.0006], ["Se", 0.1445, 0.501, 0.119], ["W", 0.4798, 0.334, 0.0604], ["Se", 0.1457, 0.0013, 0.0009], ["Se", 0.1461, 0.0003, 0.1194], ["W", 0.6459, 0.6668, 0.06], ["Se", 0.3122, 0.3335, 0.0011], ["Se", 0.3116, 0.3338, 0.1188], ["W", 0.8121, 1.0, 0.0602], ["Se", 0.4793, 0.6668, 0.0006], ["Se", 0.4795, 0.6665, 0.119], ["W", 0.6455, 0.1661, 0.0599], ["Se", 0.3134, 0.8338, 0.0008], ["Se", 0.312, 0.8345, 0.1184], ["W", 0.8112, 0.5, 0.0604], ["Se", 0.4794, 0.1679, 0.0008], ["Se", 0.4793, 0.1667, 0.1191], ["W", 0.9791, 0.8342, 0.0599], ["Se", 0.6456, 0.5001, 0.0007], ["Se", 0.6455, 0.5001, 0.1199], ["W", 0.9788, 0.3333, 0.0598], ["Se", 0.6462, 0.9996, 0.0007], ["Se", 0.6452, 0.0001, 0.1196], ["O", 0.055, 0.3139, 0.4569], ["O", 0.6625, 0.8832, 0.4434], ["Zn", 0.6004, 0.6903, 0.4346], ["O", 0.0949, 0.1435, 0.2274], ["O", 0.9531, 0.636, 0.625], ["O", 0.1297, 0.5891, 0.5749], ["Si", 0.0226, 0.4293, 0.8607], ["O", 0.607, 0.8629, 0.2524], ["O", 0.8857, 0.6637, 0.866], ["O", 0.7474, 0.0065, 0.7311], ["O", 0.5279, 0.9902, 0.5129], ["Si", 0.2852, 0.0065, 0.6022], ["O", 0.7298, 0.3652, 0.7593], ["Zn", 0.0154, 0.76, 0.3377], ["O", 0.781, 0.8631, 0.6259], ["Si", 0.7121, 0.8679, 0.7583], ["Si", 0.0295, 0.6827, 0.8776], ["O", 0.6304, 0.7666, 0.5481], ["Si", 0.3209, 0.8728, 0.3799], ["O", 0.4708, 0.3656, 0.64], ["O", 0.1504, 0.8503, 0.6752], ["O", 0.1262, 0.7336, 0.2219], ["O", 0.8997, 0.4945, 0.2125], ["O", 0.7558, 0.0126, 0.8775], ["O", 0.4582, 0.3329, 0.4096], ["Zn", 0.0617, 0.8797, 0.4293], ["O", 0.4377, 0.3788, 0.2986], ["O", 0.1176, 0.8172, 0.9135], ["O", 0.5005, 0.3848, 0.7568], ["O", 0.8739, 0.7852, 0.5576], ["O", 0.2796, 0.8014, 0.5159], ["Si", 0.7837, 0.0393, 0.4365], ["O", 0.4318, 0.951, 0.2568], ["O", 0.9373, 0.6431, 0.2896], ["O", 0.7459, 0.7733, 0.7229], ["O", 0.8977, 0.2669, 0.7381], ["Si", 0.3213, 0.6047, 0.3655], ["Si", 0.7898, 0.3072, 0.4472], ["O", 0.9548, 0.4316, 0.8099], ["O", 0.931, 0.6889, 0.7184], ["O", 0.0885, 0.5281, 0.2743], ["Si", 0.0263, 0.541, 0.6194], ["O", 0.4354, 0.2815, 0.2141], ["Zn", 0.4285, 0.6344, 0.7708], ["Si", 0.3163, 0.2686, 0.651], ["O", 0.1612, 0.8306, 0.384], ["O", 0.895, 0.0491, 0.3986], ["Si", 0.7735, 0.6485, 0.7246], ["Zn", 0.448, 0.4322, 0.3607], ["O", 0.142, 0.9149, 0.5762], ["O", 0.3993, 0.0032, 0.3455], ["O", 0.7286, 0.5871, 0.7793], ["O", 0.4771, 0.3229, 0.502], ["O", 0.0437, 0.9222, 0.4891], ["O", 0.853, 0.3089, 0.5003], ["O", 0.7423, 0.1856, 0.8146], ["O", 0.1788, 0.0091, 0.7467], ["O", 0.0197, 0.6952, 0.521], ["Si", 0.0307, 0.6941, 0.6763], ["Si", 0.3832, 0.9384, 0.4875], ["O", 0.9219, 0.2821, 0.8854], ["Zn", 0.6317, 0.902, 0.5142], ["O", 0.9235, 0.4216, 0.4175], ["O", 0.3418, 0.7547, 0.356], ["O", 0.4063, 0.0929, 0.7949], ["Si", 0.2171, 0.899, 0.8682], ["Si", 0.1396, 0.6606, 0.5235], ["O", 0.6542, 0.1686, 0.899], ["Si", 0.8316, 0.316, 0.7787], ["O", 0.5361, 0.2071, 0.2865], ["O", 0.3371, 0.053, 0.4882], ["O", 0.1834, 0.5173, 0.3954], ["O", 0.354, 0.7059, 0.2143], ["O", 0.754, 0.896, 0.3285], ["O", 0.2633, 0.0939, 0.6524], ["O", 0.0168, 0.0506, 0.3169], ["O", 0.2792, 0.2869, 0.7046], ["Si", 0.6325, 0.4693, 0.6347], ["Si", 0.353, 0.1822, 0.519], ["O", 0.6094, 0.3667, 0.8401], ["O", 0.1745, 0.458, 0.856], ["Si", 0.5044, 0.0613, 0.3018], ["Si", 0.0195, 0.8334, 0.5359], ["O", 0.6864, 0.5336, 0.687], ["Si", 0.1706, 0.4494, 0.278], ["O", 0.6711, 0.4522, 0.2518], ["Si", 0.9511, 0.2437, 0.5019], ["Si", 0.3427, 0.3441, 0.7576], ["Zn", 0.5305, 0.1747, 0.8446], ["O", 0.6748, 0.3455, 0.4487], ["O", 0.3866, 0.9025, 0.4321], ["O", 0.7415, 0.1544, 0.4252], ["O", 0.9229, 0.3822, 0.6191], ["O", 0.3121, 0.4617, 0.7726], ["O", 0.9032, 0.1229, 0.6594], ["O", 0.8545, 0.081, 0.4902], ["Zn", 0.2723, 0.2769, 0.2161], ["Zn", 0.8316, 0.755, 0.8288], ["O", 0.6397, 0.0513, 0.3129], ["Si", 0.5626, 0.3972, 0.4525], ["Si", 0.6368, 0.4179, 0.7868], ["O", 0.4514, 0.6024, 0.387], ["Si", 0.2637, 0.0841, 0.7948], ["O", 0.2228, 0.2845, 0.6121], ["O", 0.0961, 0.5942, 0.6736], ["O", 0.0412, 0.2713, 0.5489], ["O", 0.1262, 0.5628, 0.4802], ["Si", 0.0139, 0.1441, 0.2729], ["O", 0.1523, 0.7586, 0.8364], ["Si", 0.0109, 0.6003, 0.2499], ["O", 0.263, 0.2255, 0.7961], ["Si", 0.0726, 0.4558, 0.4368], ["O", 0.377, 0.9812, 0.8843], ["O", 0.5543, 0.8017, 0.7707], ["Si", 0.5158, 0.3305, 0.2638], ["O", 0.7133, 0.1671, 0.5815], ["O", 0.0053, 0.9726, 0.6779], ["O", 0.0735, 0.296, 0.2945], ["O", 0.0216, 0.5438, 0.8951], ["Si", 0.9194, 0.0009, 0.6374], ["O", 0.2139, 0.1888, 0.5251], ["O", 0.6606, 0.5939, 0.6008], ["Si", 0.1441, 0.9814, 0.6921], ["O", 0.2963, 0.5321, 0.3139], ["Si", 0.7598, 0.2775, 0.6223], ["Si", 0.8151, 0.1442, 0.7001], ["O", 0.1798, 0.0025, 0.8426], ["O", 0.3807, 0.1475, 0.5733], ["O", 0.8513, 0.0828, 0.2617], ["Si", 0.7329, 0.7504, 0.5819], ["O", 0.9345, 0.8458, 0.3758], ["O", 0.7994, 0.8867, 0.8067], ["O", 0.7208, 0.1926, 0.6732], ["Si", 0.7167, 0.978, 0.2899], ["O", 0.6918, 0.3733, 0.6197], ["Si", 0.4589, 0.8339, 0.2398], ["O", 0.6373, 0.5596, 0.4558], ["O", 0.2404, 0.4417, 0.2269], ["Si", 0.7762, 0.1591, 0.8688], ["O", 0.3755, 0.943, 0.6154], ["Si", 0.1242, 0.2004, 0.5677], ["Si", 0.9015, 0.9589, 0.3554], ["O", 0.0108, 0.0566, 0.5896], ["Zn", 0.5366, 0.0376, 0.5826], ["H", 0.8056, 0.463, 0.2217], ["H", 0.2067, 0.7285, 0.2144], ["H", 0.3008, 0.5346, 0.2153], ["H", 0.7279, 0.5113, 0.2769], ["H", 0.3986, 0.9501, 0.9133], ["H", 0.2044, 0.4337, 0.827], ["H", 0.7728, 0.9657, 0.8507], ["H", 0.6872, 0.2472, 0.9195]]}, "structure_after_r2scan": {"lattice_angstrom": [[11.424, 0.0, 0.0], [-5.712, 9.894, 0.0], [0.0, 0.0, 28.05]], "sites_fractional": [["W", 0.1004, 0.637, 0.0612], ["Se", 0.7688, 0.305, 0.0031], ["Se", 0.7677, 0.3046, 0.1211], ["W", 0.2682, 0.9726, 0.0608], ["Se", 0.9341, 0.638, 0.0019], ["Se", 0.9351, 0.639, 0.1209], ["W", 0.0994, 0.1363, 0.0621], ["Se", 0.7691, 0.8061, 0.002], ["Se", 0.7686, 0.8038, 0.121], ["W", 0.2682, 0.473, 0.0614], ["Se", 0.9344, 0.1375, 0.0023], ["Se", 0.9345, 0.1379, 0.1221], ["W", 0.436, 0.804, 0.0616], ["Se", 0.1014, 0.4704, 0.0019], ["Se", 0.102, 0.4726, 0.1214], ["W", 0.4377, 0.3053, 0.0615], ["Se", 0.1012, 0.9734, 0.0018], ["Se", 0.1022, 0.9708, 0.1215], ["W", 0.6022, 0.637, 0.061], ["Se", 0.2679, 0.3042, 0.0027], ["Se", 0.2691, 0.3051, 0.1198], ["W", 0.7684, 0.9719, 0.0622], ["Se", 0.4352, 0.6377, 0.0016], ["Se", 0.4369, 0.6374, 0.1205], ["W", 0.6003, 0.1365, 0.0619], ["Se", 0.2697, 0.8044, 0.0021], ["Se", 0.2682, 0.8057, 0.1198], ["W", 0.768, 0.4727, 0.0617], ["Se", 0.4362, 0.139, 0.0017], ["Se", 0.4343, 0.1372, 0.1211], ["W", 0.9362, 0.8056, 0.0613], ["Se", 0.6022, 0.4712, 0.0013], ["Se", 0.6023, 0.4719, 0.1215], ["W", 0.9362, 0.3044, 0.0621], ["Se", 0.602, 0.9709, 0.0023], ["Se", 0.6, 0.9701, 0.122], ["O", 0.0657, 0.3209, 0.4567], ["O", 0.6734, 0.8908, 0.4436], ["Zn", 0.6128, 0.698, 0.4355], ["O", 0.1042, 0.1509, 0.2266], ["O", 0.9583, 0.6431, 0.6239], ["O", 0.1398, 0.6001, 0.5752], ["Si", 0.031, 0.4337, 0.8617], ["O", 0.6186, 0.8755, 0.2506], ["O", 0.8947, 0.6627, 0.8599], ["O", 0.753, 0.0111, 0.729], ["O", 0.536, 0.9972, 0.5121], ["Si", 0.2921, 0.0118, 0.601], ["O", 0.7427, 0.3735, 0.7596], ["Zn", 0.0211, 0.76, 0.3359], ["O", 0.7975, 0.8681, 0.6262], ["Si", 0.7235, 0.8761, 0.7578], ["Si", 0.0374, 0.687, 0.8767], ["O", 0.6411, 0.7804, 0.5495], ["Si", 0.3307, 0.8784, 0.3779], ["O", 0.4799, 0.3737, 0.638], ["O", 0.1553, 0.8577, 0.673], ["O", 0.125, 0.7336, 0.2232], ["O", 0.9186, 0.4744, 0.2175], ["O", 0.7686, 0.0174, 0.8758], ["O", 0.4656, 0.3442, 0.4112], ["Zn", 0.0732, 0.8881, 0.426], ["O", 0.4728, 0.4071, 0.2983], ["O", 0.1128, 0.8211, 0.9131], ["O", 0.5106, 0.3854, 0.7556], ["O", 0.8823, 0.7946, 0.5542], ["O", 0.2877, 0.8101, 0.515], ["Si", 0.7955, 0.046, 0.4358], ["O", 0.4471, 0.9671, 0.2543], ["O", 0.9397, 0.6337, 0.2906], ["O", 0.7478, 0.7768, 0.7213], ["O", 0.9052, 0.2719, 0.7371], ["Si", 0.3346, 0.6119, 0.3666], ["Si", 0.8002, 0.3143, 0.4466], ["O", 0.9673, 0.4357, 0.8098], ["O", 0.9369, 0.6982, 0.7175], ["O", 0.1163, 0.5471, 0.2791], ["Si", 0.033, 0.5491, 0.6189], ["O", 0.4434, 0.2881, 0.2152], ["Zn", 0.4434, 0.6426, 0.7734], ["Si", 0.3264, 0.2758, 0.6501], ["O", 0.1704, 0.8351, 0.3817], ["O", 0.9061, 0.0529, 0.3985], ["Si", 0.7778, 0.6536, 0.7236], ["Zn", 0.4636, 0.4436, 0.3604], ["O", 0.1493, 0.9215, 0.5748], ["O", 0.4091, 0.0089, 0.3439], ["O", 0.7332, 0.5922, 0.778], ["O", 0.4901, 0.3313, 0.503], ["O", 0.0579, 0.9292, 0.4865], ["O", 0.8626, 0.315, 0.5], ["O", 0.7534, 0.1917, 0.8146], ["O", 0.1963, 0.015, 0.746], ["O", 0.027, 0.7006, 0.5202], ["Si", 0.0356, 0.7016, 0.6754], ["Si", 0.3921, 0.946, 0.486], ["O", 0.9292, 0.2871, 0.886], ["Zn", 0.6443, 0.9137, 0.5135], ["O", 0.9348, 0.4301, 0.4179], ["O", 0.3534, 0.7603, 0.3554], ["O", 0.4185, 0.1014, 0.7975], ["Si", 0.2212, 0.9058, 0.8703], ["Si", 0.1487, 0.6686, 0.5231], ["O", 0.6599, 0.167, 0.8981], ["Si", 0.8423, 0.3214, 0.7791], ["O", 0.5484, 0.2192, 0.2878], ["O", 0.3483, 0.0622, 0.4871], ["O", 0.1957, 0.5275, 0.3963], ["O", 0.362, 0.7185, 0.2139], ["O", 0.7638, 0.9047, 0.3274], ["O", 0.2729, 0.1008, 0.6511], ["O", 0.0273, 0.0597, 0.3162], ["O", 0.2903, 0.2923, 0.7039], ["Si", 0.6418, 0.4767, 0.633], ["Si", 0.3638, 0.1903, 0.5183], ["O", 0.6184, 0.3746, 0.8401], ["O", 0.1835, 0.4626, 0.8573], ["Si", 0.5162, 0.0717, 0.3004], ["Si", 0.0289, 0.8407, 0.5336], ["O", 0.6942, 0.539, 0.6855], ["Si", 0.1887, 0.4585, 0.2793], ["O", 0.6887, 0.4558, 0.2462], ["Si", 0.9611, 0.2504, 0.5014], ["Si", 0.3545, 0.3494, 0.757], ["Zn", 0.5372, 0.184, 0.8487], ["O", 0.6837, 0.351, 0.4479], ["O", 0.3945, 0.9092, 0.4308], ["O", 0.7545, 0.1621, 0.4247], ["O", 0.931, 0.3898, 0.6179], ["O", 0.3276, 0.4698, 0.7715], ["O", 0.9097, 0.1299, 0.6577], ["O", 0.8654, 0.0876, 0.4899], ["Zn", 0.2805, 0.2828, 0.2131], ["Zn", 0.8481, 0.7663, 0.8269], ["O", 0.6502, 0.06, 0.3128], ["Si", 0.5739, 0.4058, 0.4531], ["Si", 0.6469, 0.4234, 0.7866], ["O", 0.4639, 0.6125, 0.39], ["Si", 0.275, 0.0901, 0.7953], ["O", 0.232, 0.2921, 0.6117], ["O", 0.1005, 0.6015, 0.6732], ["O", 0.0505, 0.2782, 0.5486], ["O", 0.1361, 0.5679, 0.4813], ["Si", 0.0244, 0.1531, 0.2719], ["O", 0.1673, 0.7669, 0.8382], ["Si", 0.0216, 0.5966, 0.252], ["O", 0.2723, 0.2308, 0.7952], ["Si", 0.0838, 0.4635, 0.437], ["O", 0.3784, 0.9931, 0.8884], ["O", 0.569, 0.8104, 0.7749], ["Si", 0.5337, 0.3434, 0.2624], ["O", 0.7209, 0.1728, 0.5804], ["O", 0.0188, 0.9887, 0.6795], ["O", 0.0866, 0.3047, 0.2942], ["O", 0.0305, 0.5496, 0.8949], ["Si", 0.9317, 0.0098, 0.6374], ["O", 0.2246, 0.1971, 0.5246], ["O", 0.6721, 0.6023, 0.5992], ["Si", 0.1556, 0.9907, 0.6919], ["O", 0.3123, 0.5307, 0.3171], ["Si", 0.768, 0.2841, 0.621], ["Si", 0.822, 0.1503, 0.6991], ["O", 0.1857, 0.0071, 0.8418], ["O", 0.3895, 0.1529, 0.5725], ["O", 0.8624, 0.0939, 0.2616], ["Si", 0.7446, 0.7594, 0.5811], ["O", 0.9443, 0.8512, 0.3733], ["O", 0.8218, 0.8996, 0.8033], ["O", 0.7286, 0.1999, 0.6719], ["Si", 0.7268, 0.9874, 0.2886], ["O", 0.6998, 0.3797, 0.6179], ["Si", 0.4721, 0.8491, 0.2364], ["O", 0.6513, 0.5684, 0.457], ["O", 0.2571, 0.4535, 0.2279], ["Si", 0.7853, 0.1632, 0.8688], ["O", 0.3823, 0.9482, 0.6143], ["Si", 0.1343, 0.208, 0.5672], ["Si", 0.9113, 0.9655, 0.3537], ["O", 0.0228, 0.064, 0.5895], ["Zn", 0.543, 0.0453, 0.5814], ["H", 0.8232, 0.4478, 0.2216], ["H", 0.2093, 0.7369, 0.2148], ["H", 0.3141, 0.5461, 0.2154], ["H", 0.7487, 0.5193, 0.2699], ["H", 0.4053, 0.961, 0.9159], ["H", 0.2121, 0.4343, 0.8291], ["H", 0.7932, 0.9765, 0.8494], ["H", 0.6843, 0.2222, 0.9269]]}, "definitions": "The barrier for holes is the channel's valence edge less the insulator's, and that for electrons is the insulator's conduction edge less the channel's. By our own rule, the glass's valence edge passes over one filled level for every 20 anions, which in oxides usually puts it 0.2 to 0.7 eV under the highest, and with nitrogen can put it further. Its conduction edge passes over up to as many empty levels that are spread over fewer than ten atoms.", "run_times": ["r²SCAN and HSE06 on the channel in our DFT code, 2 runs (3 to 12 atoms): 24 to 45 s each on 16 vCPUs (AMD EPYC, Intel Xeon).", "melt, quench and vibrations of the glass with PET-MAD, 6 runs (112 atoms): 1,899 to 2,480 s each on 4 vCPUs (AMD EPYC).", "r²SCAN relaxation of the glass in our DFT code, 6 runs (112 atoms): 128 to 332 s each on 16 vCPUs (AMD EPYC).", "levels of the glass in our DFT code, once with HSE06 and twice with dielectric-dependent PBE0, 6 runs (112 atoms): 210 to 525 s each on 16 vCPUs (AMD EPYC, Intel Xeon).", "melt and quench of the film with PET-MAD, 16 runs (152 atoms): 908 to 1,952 s each on 4 vCPUs (AMD EPYC, Intel Xeon).", "relaxation of the sheet on the film with PET-MAD and D3, 16 runs (188 atoms): 293 to 1,693 s each on 4 vCPUs (AMD EPYC, Intel Xeon).", "r²SCAN+rVV10 relaxation of the stack in our DFT code, 16 runs (188 atoms): 81 to 198 s each on 16 vCPUs (AMD EPYC, Intel Xeon)."]}